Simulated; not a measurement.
{"step": "Al(CH3)3Cl* + MoOCl3* → Al(CH3)2Cl* + MoO(CH3)Cl3*", "face": "Mo(321)", "about": "Part of a network of reactions for the thermal atomic layer deposition of Mo on itself. The slab was cut from the crystal at rev-vdW-DF2's lattice (a = 3.149 Å), and is 8.2 Å thick, with its lowest 45% of atoms held. It has narrow (110) terraces, between close-packed steps. In rev-vdW-DF2's tests of this slab with Cl, CO and an adatom, a finer k-mesh than the energies' moved an energy of adsorption by up to 0.02 eV (0.9%), a wider cell (where the site was the same) by 0.010 eV (0.5%), and more held layers by 0.007 eV (0.4%), where the percentages are of those energies' mean size.", "method": "Plane-wave PAW DFT in our DFT code. rev-vdW-DF2 made the structures and vibrations, from starts that learned potentials proposed, and r²SCAN+rVV10, optB88-vdW and RPBE are single points on those structures. optB88-vdW is close kin to rev-vdW-DF2, so their agreement shows little, and RPBE has no dispersion, so it binds large fragments too weakly. A star marks what is adsorbed. Each fragment is alone in its cell on a clean face, where a film that grows is crowded and rough. Energies are electronic, with no zero-point energy unless they say so. The slab is Mo99, with its lowest 45 atoms held, in a cell of 1.67 nm² by 27.5 Å, with a dipole correction. Its k-mesh is 2×2 shifted for structures and 2×2 shifted for energies, which are extrapolated from a Gaussian smearing of 0.2 eV. Each energy had a search for lower electronic states. rev-vdW-DF2's also tested for a magnet, and the other methods have spin only where it found one. Wavenumbers are with the slab held still, so by the reduced mass the stretch of a bond to one of its atoms is too low, by up to about half where that atom is much the lighter. Reactants and products are each at their lowest found, and apart, from runs that aren't among those timed here. For a metal complex that any cycle doses, a whole silane, H2, O2, O3 and N2O, that is only among the forms in which it lands from the gas. Atoms count as bonded within 1.22 times the sum of their covalent radii plus 0.1 Å, and hollows of different stacking aren't told apart.", "search": "The learned potential PET-MAD began 36 scans and 80 guesses with the bonds half made, and refined the lowest. Another learned potential climbed from 32 copies of the lowest tops. DFT tried 2 of the lowest paths, and a lower one may exist. Moves between sites and conformers are taken to be faster than the step. One calculator jumped between all these structures, which is the likely cause of any warning on its trajectory's energy.", "known_errors": ["Against 15 barriers of small molecules on Ru, Rh, Ir and NiAl, derived from measurements (three are those of functionals that match molecular beams, one of them RPBE), the mean absolute error was 0.41 eV (46% of the mean size) in rev-vdW-DF2, 0.50 (55%) in r²SCAN+rVV10, 0.35 (39%) in optB88-vdW and 0.16 (18%) in RPBE. On average rev-vdW-DF2 put the 7 from the gas 0.56 eV (77%) too low, the 5 splittings on the surface 0.29 eV (31%) too low and the 3 recombinations 0.28 eV (22%) too high. In rev-vdW-DF2, 29 differences between them of over 0.2 eV (0.87 on average) were 58% off, and 86% had the right sign. So rev-vdW-DF2 missed our pass mark (0.2 eV and 25%, with differences under 50% off and 85% right in sign). RPBE met it. Trends between faces are barely tested. No measured case had a halogen, a precursor or a large ligand, or was on Mo or a silicide.", "In all 26 whole reactions that were checked against tabulated enthalpies (of metal halides, carbonyls and RuO₄), all four methods put the way from the gaseous precursor to the film too far uphill, by a mean 1.6 to 1.9 eV a molecule (47% to 57% of the mean size). Their spread doesn't show this error, and how it's shared among the steps is unknown.", "A random 162 steps were searched again on PET-MAD alone, about three times as hard and from another seed. In rev-vdW-DF2 its top was over 0.1 eV lower (about 14% of a typical barrier) in 24, and that much higher in 11. Only 10 of the lower ones were converged saddles that lead to the products, and those were at most 0.5 eV lower.", "As a test of the program alone, VASP made r²SCAN+rVV10 single points on the same structures for 1099 steps of smaller fragments without spin. Its barriers differed from our DFT code's by a mean 0.004 eV (0.6% of their mean size), and by at most 0.03."], "outcome": "On the lowest proposed path DFT couldn't converge this step's saddle, so the barrier is only an estimate, which may be too high or too low. The top is no stationary point: DFT relaxed it with its reacting coordinates held where PET-MAD's path was highest, and with springs on any other bond within the adsorbate that was about to part. Its distances from the slab were held too, as a first relaxation slid away from that point or was otherwise unsound. ", "reaction_energy_eV": {"rev-vdW-DF2": -0.32, "r²SCAN+rVV10": -0.32, "optB88-vdW": -0.35, "RPBE": -0.25, "range": "0.10 eV, 32% of their mean size (0.03 eV without RPBE)", "signs": "agree"}, "in_rev-vdW-DF2": {"apart": {"Al(CH3)3Cl*": "Al to 3 Mo; C to 2 Mo; C to 1 Mo; Cl to 2 Mo", "MoOCl3*": "Mo to 5 Mo; Cl to 3 Mo; Cl to 2 Mo; Cl to 1 Mo; O to 2 Mo", "Al(CH3)2Cl*": "Al to 5 Mo; C to 1 Mo; Cl to 2 Mo", "MoO(CH3)Cl3*": "Mo to 5 Mo; Cl to 2 Mo (×2); Cl to 1 Mo; O to 3 Mo"}, "at_the_top": {"bonds_to_the_slab_Å": {"C6–Mo(s)": [2.59, 2.61], "H7–Mo(s)": [2.1], "C10–Mo(s)": [2.69], "Cl14–Mo(s)": [2.48, 2.92], "Mo15–Mo(s)": [2.5, 2.55, 2.84, 3.19, 3.31], "Cl16–Mo(s)": [2.5], "Cl17–Mo(s)": [2.52, 2.65], "Cl18–Mo(s)": [2.53, 2.55], "O19–Mo(s)": [1.97, 2.16]}, "own_bonds_Å": {"Al1–C2": 1.94, "Al1–C6": 2.26, "Al1–C10": 1.98, "Al1–Cl14": 2.44, "Mo15–Cl16": 2.57, "Mo15–Cl17": 2.52, "Mo15–Cl18": 2.72, "Mo15–O19": 2.01}, "bader_charge_e": -2.54, "bader_charges_e": {"Al1": 2.25, "C2": -0.72, "C6": -0.66, "C10": -0.76, "Cl14": -0.74, "Mo15": 0.88, "Cl16": -0.6, "Cl17": -0.62, "Cl18": -0.59, "O19": -1.06}, "work_function_eV": {"clean": 4.46, "with_it": 4.27}, "d_band_centre_of_the_bonded_atoms_when_clean_eV": -0.18, "largest_move_of_a_slab_atom_Å": 0.34, "wavenumbers_cm-1": "166i 5 62 66 71 77 89 100 109 112 130 139 141 147 155 169 177 181 190 204 204 225 231 233 237 246 268 322 325 486 496 530 560 582 652 668 677 750 785 1066 1087 1181 1189 1329 1361 1400 1403 1435 2572 2675 2862 2932 2959 2973 3004 3011 3117", "structure_Å": "Al1 0.00 0.00 2.83; C2 0.40 0.51 4.66; H3 0.86 -0.33 5.21; H4 1.11 1.35 4.71; H5 -0.51 0.81 5.21; C6 -0.81 1.81 1.74; H7 0.04 1.31 1.19; H8 -0.54 2.59 2.46; H9 -1.75 1.25 1.89; C10 -0.97 -1.66 2.36; H11 -1.47 -1.55 1.36; H12 -0.26 -2.51 2.42; H13 -1.79 -1.89 3.06; Cl14 2.29 -0.50 2.16; Mo15 -3.01 5.67 0.92; Cl16 -2.15 7.93 1.79; Cl17 -5.32 6.55 1.44; Cl18 -3.80 3.41 2.20; O19 -1.26 4.86 1.45; Mo(s) -0.17 2.01 -0.78; Mo(s) -2.20 3.36 0.21; Mo(s) -0.42 -2.96 0.07; Mo(s) 1.93 -1.76 0.05; Mo(s) 4.30 -0.38 0.05; Mo(s) -4.74 4.39 -1.44; Mo(s) -2.41 5.76 -1.51; Mo(s) -4.46 7.48 -0.73; Mo(s) 0.12 5.07 0.06; Mo(s) -2.06 8.76 -0.57; Mo(s) -6.85 6.11 -0.68; Mo(s) -4.66 2.28 0.11"}}, "notes": ["Whatever has over nine atoms other than H is in a wider cell than the rest. Each energy is taken against its own cell's clean slab.", "Past the top further bonds part, to give Al(CH3)2* + MoO(CH3)Cl2* + 2 Cl*, so the path doesn't end at the equation's products, and any backward rate follows only from detailed balance."], "run_times": ["a search for a fragment's poses with the learned potential PET-MAD (113 atoms): 1,173 s on 16 vCPUs (Intel Xeon).", "a search for a step's saddles with the learned potential PET-MAD (118 atoms): 3,279 s on 16 vCPUs (AMD EPYC).", "rev-vdW-DF2 search for a saddle and its ends in our DFT code, with the learned potential PET-MAD choosing the steps (118 atoms): 10,354 s on 16 vCPUs (AMD EPYC).", "rev-vdW-DF2 relaxation of a slab in our DFT code (99 atoms): 82 s on 16 vCPUs (AMD EPYC).", "rev-vdW-DF2 single point on a slab in our DFT code, with a search for lower electronic states, 3 runs (99 to 118 atoms): 55 to 866 s each on 16 vCPUs (AMD EPYC).", "r²SCAN+rVV10 single point on a slab in our DFT code, with a search for lower electronic states, 2 runs (99 to 118 atoms): 239 to 316 s each on 16 vCPUs (AMD EPYC).", "optB88-vdW single point on a slab in our DFT code, with a search for lower electronic states, 2 runs (99 to 118 atoms): 105 to 192 s each on 16 vCPUs (AMD EPYC, Intel Xeon).", "RPBE single point on a slab in our DFT code, with a search for lower electronic states, 2 runs (99 to 118 atoms): 40 to 336 s each on 16 vCPUs (AMD EPYC, Intel Xeon).", "searches for saddles and their ends with a learned potential, and not DFT (118 atoms): 50 s on one shared H100.", "rev-vdW-DF2 relaxation of a held top in our DFT code, with the learned potential PET-MAD choosing the steps (118 atoms): 282 s on 16 vCPUs (AMD EPYC).", "rev-vdW-DF2 force constants of an adsorbate by finite differences in our DFT code, 4 runs (118 atoms): 1,058 to 1,693 s each on 16 vCPUs (AMD EPYC, Intel Xeon)."]}